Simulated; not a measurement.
{"formula": "Ga2CrVO6", "space_group": "R3", "property": "orbital make-up of the electronic states", "method": {"name": "r²SCAN+U (U = 1 eV on Cr and 1 eV on V), with Löwdin's projections of the states", "program": "our DFT code", "known_error": "In our tests on eleven compounds of Cr to Ni, VASP's U, which acts on other orbitals than our DFT code's, gave the d states 1 to 9 points more of the valence edge, in one made the lowest empty state another band's, and moved the d states' centre up by up to 0.4 eV and the anion's p down by up to 0.6 in the five where those were compared, while another choice of orbitals often changes a share by 10 to 60% of itself."}, "notes": ["Our DFT code projects the states on free atoms' orbitals, made orthogonal by Löwdin's method, and our own script averages over energy, so counts and shares are approximate.", "A shell's centre is the mean energy of the middle 80% of its filled states, over all its element's atoms, and its marks are the means around their 10% and 90% points. Its count includes its share of the bonds, so a formally empty shell has one too.", "What a shell has below the lowest energy that is counted, as in the 2s bands of N, O and F, is left out, so its count can be short.", "Energies are from the valence-band top, and states are counted down to −12 eV, or −17 for Ga 4s. A shell may have gaps between its marks, so its centre is a mean and needn't be a level. Weight in a distant band can pull a mark far out, and the centre too.", "The U lowers the filled states of the shell that it acts on and raises the empty ones, so these figures depend on its size.", "The shares of the highest filled and the lowest empty state are means over any states that are degenerate with them. Those within 0.3 eV can differ, since a flatter band nearby can outweigh that state.", "The rest of the states lies in shells that aren't named, such as most elements' outer s, or in no orbital, as between the atoms. Most metals' empty p shells aren't projected on, so their neighbours' counts and shares take in part of that weight.", "The remaining notes are on the crystal's structure and ground state.", "In our tests on oxides, the gap in r²SCAN with a U missed measured ones by 0.5 eV on average, and was about as often too wide as too narrow.", "r²SCAN+U can choose the wrong magnetic order, or give one to a crystal that really has none."], "caution": "The crystal's structure or ground state is in some doubt; see the notes after the results.", "structure": {"cell": {"a": 5.021, "c": 13.543}, "sites": [["Ga", "3a", 0, 0, 0], ["Ga", "3a", 0, 0, 0.4977], ["Cr", "3a", 0, 0, 0.7038], ["V", "3a", 0, 0, 0.2074], ["O", "9b", 0.0012, 0.3055, 0.1064], ["O", "9b", 0.0053, 0.7001, 0.6073]], "relaxed_in": "r²SCAN+U (U = 1 eV on Cr and 1 eV on V)", "starting_structure": "a calculated one from the Alexandria database"}, "values": {"filled_shells": {"Ga 4s": {"electrons_per_atom": 0.5, "centre_eV": -7.32, "lower_mark_eV": -8.7, "upper_mark_eV": -3.5}, "Ga 4p": {"electrons_per_atom": 0.7, "centre_eV": -5.45, "lower_mark_eV": -7.1, "upper_mark_eV": -3.1}, "Cr 3d": {"electrons_per_atom": 4.1, "centre_eV": -2.82, "lower_mark_eV": -6.2, "upper_mark_eV": -1.1}, "V 3d": {"electrons_per_atom": 3.1, "centre_eV": -2.19, "lower_mark_eV": -6.0, "upper_mark_eV": -0.1}, "O 2p": {"electrons_per_atom": 5.0, "centre_eV": -4.21, "lower_mark_eV": -6.8, "upper_mark_eV": -2.4}}, "shares_within_0.3_eV_of_the_valence_band_top_percent": {"V 3d": 73, "O 2p": 19, "Cr 3d": 5, "Ga 4p": 1, "Ga 4s": 1, "the rest": 1}, "shares_within_0.3_eV_of_the_conduction_band_bottom_percent": {"V 3d": 83, "O 2p": 9, "Cr 3d": 5, "Ga 4s": 2, "Ga 4p": 1, "the rest": 2}, "shares_of_the_highest_filled_state_percent": {"V 3d": 76, "O 2p": 20, "Cr 3d": 2, "Ga 4p": 1, "the rest": 2}, "shares_of_the_lowest_empty_state_percent": {"V 3d": 82, "Cr 3d": 8, "O 2p": 6, "Ga 4s": 2, "the rest": 2}, "other_spins_edge_below_the_valence_band_top_eV": 2.15, "other_spins_edge_above_the_conduction_band_bottom_eV": 1.08, "top_and_bottom_have_opposite_spins": false}, "ground_state": {"method": "r²SCAN+U", "program": "our DFT code", "energy_above_hull_meV_per_atom": 33, "magnetic_order": "ferromagnetic"}, "notes_on_the_results": {"notes": ["The remaining notes are on the crystal's structure and ground state.", "The electrons with a U may settle in several states, and this is the lowest that a search found in this cell."]}, "run_times": {"this_property": ["Our DFT code, r²SCAN+U single point with density of states (10 atoms, 6×6×6 k-mesh, 14×14×14 k-mesh for the density of states, spin-polarised): 53 s on 16 vCPUs (AMD EPYC)."]}}